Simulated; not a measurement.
{"formula": "Li8ScO6", "space_group": "R-3", "property": "band gap", "method": {"name": "HSE06, without phonons or spin–orbit coupling", "program": "dft", "known_error": "In our tests HSE06 and r²SCAN disagreed on which magnets are half-metals, as on Co₂MnSi and Co₂FeSi, and we have no test of one spin's gap against measurement."}, "notes": ["HSE06 exaggerates a metal's splitting of the spins, and can make a half-metal of one that really has no such gap, or no moments.", "The calculation keeps the crystal's symmetry, so it could miss a gap that needs orbitals or charges to order, or atoms to pair."], "caution": "The crystal's structure or ground state is in some doubt; see the notes after the results.", "structure": {"cell": {"a": 5.435, "c": 15.306}, "sites": [["Li", "6c", 0, 0, 0.3413], ["Li", "18f", 0.0138, 0.3655, 0.8797], ["Sc", "3a", 0, 0, 0], ["O", "18f", 0.0089, 0.3195, 0.0816]], "relaxed_in": "r²SCAN", "starting_structure": "a calculated one from the Open Quantum Materials Database"}, "values": {"band_gap_eV": 0.0, "gap_of_one_spin_eV": 7.42, "sizes_of_the_largest_moments_within_atomic_spheres_μB": {"O": 0.16}}, "ground_state": {"method": "r²SCAN", "program": "dft", "energy_above_hull_meV_per_atom": 71, "band_gap_eV": 0.0, "magnetic_order": "ferromagnetic"}, "notes_on_the_results": {"notes": ["It is a half-metal in HSE06: the majority spin has a gap of 7.42 eV, with the Fermi level about 0.4 eV above the gap's lower edge.", "In r²SCAN it isn't a half-metal.", "The remaining notes are on the crystal's structure and ground state.", "DFT often gives a metal weak moments that the real one lacks, so this one's may not be real.", "The ground state's Fermi level lies about 0.4 eV below a gap of about 5.6 eV, with 1 hole between them for every 15 atoms. The crystal's carriers and moments are those of holes in its anions' p bands. A functional without exact exchange spreads such holes too far, and so can a hybrid on the same symmetric structure. A real crystal would probably trap them, on single anions or in bonds between two, and not be a magnetic metal."]}, "run_times": {"this_property": ["HSE06 single point with band energies (15 atoms, 5×5×5 k-mesh, bands at 9 k-points, spin-polarised): 1.8 min on 16 vCPUs (Intel Xeon)."]}}